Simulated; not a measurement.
{"formula": "AgCuGa2Se4", "space_group": "I-4", "property": "spin–orbit splittings at the band edges", "method": {"name": "r²SCAN with spin–orbit coupling", "program": "dft", "known_error": "In our tests on 11 semiconductors with no atom heavier than tellurium, r²SCAN's split-off energies were typically 5% under the measured ones (in Carrier and Wei, arXiv:cond-mat/0403409), while its gaps are usually too narrow, and its spin splittings have had only one test against measurement (Sakano et al., arXiv:1205.3005)."}, "notes": ["The bands, and so the gap, were made self-consistent with spin–orbit coupling, with no atom moved.", "Coordinates of k are in the reciprocal axes of the conventional cell.", "The remaining notes are on the crystal's structure and ground state.", "r²SCAN puts Cu's and Ag's filled d levels too high, so such a compound's gap is typically 0.6 to 1.1 eV too narrow, and can close."], "caution": "Some of these results are doubtful; see the notes after them.", "structure": {"cell": {"a": 5.786, "c": 11.139}, "sites": [["Ag", "2a", 0, 0, 0], ["Cu", "2c", 0, 0.5, 0.25], ["Ga", "2b", 0, 0, 0.5], ["Ga", "2d", 0, 0.5, 0.75], ["Se", "8g", 0.2351, 0.2361, 0.3682]], "relaxed_in": "r²SCAN", "starting_structure": "a calculated one from the Materials Project"}, "values": {"r²SCAN_gap_without_the_coupling_eV": 0.58, "r²SCAN_gap_with_the_coupling_eV": 0.55, "valence_top_at": "near k = (0.02, 0, 0)", "conduction_bottom_at": "Γ", "valence_split_off_energy_eV": 0.15, "valence_spin_splitting_meV": 10, "valence_spin_splitting_coefficient_α_eV_Å": 0.24, "conduction_spin_splitting_meV": 0, "conduction_spin_splitting_coefficient_α_eV_Å": 0.11}, "ground_state": {"method": "r²SCAN", "program": "dft", "energy_above_hull_meV_per_atom": 11, "magnetic_order": "none"}, "notes_on_the_results": {"notes": ["r²SCAN's gap with the coupling, 0.55 eV, is well under HSE06's with spin–orbit coupling, 1.28, which can make the spin splittings many times too large.", "Without the coupling, the valence edge at Γ has three levels within 157 meV. With it, the second pair of levels there lies 125 meV lower than the first, and the third 249 meV lower. That fits one threefold level which the crystal field has split, with a split-off energy of 151 meV, though the levels' orbitals weren't examined.", "Without the coupling, the conduction edge isn't a threefold level that lies clear of the other bands, so it gets no split-off energy.", "Spins at the valence edge: the band's two branches lie 9.9 meV apart. The edge lies 0.020 Å⁻¹ from Γ, where time reversal makes them meet, and 2.3 meV higher than the band there. Near Γ they part by 2αk, with a linear coefficient α of 0.24 eV Å across [0 0 1] and next to nothing along it. The spins turn the opposite way to k as k goes round the point, in Dresselhaus's pattern. Their component along any one axis makes up at most 50% of their squared length, with each direction of k weighted by its splitting squared.", "Spins at the conduction edge: the band's two branches lie within 1 meV of each other. Near Γ they part by 2αk, with a linear coefficient α of 0.11 eV Å across [0 0 1] and next to nothing along it. The spins turn the opposite way to k as k goes round the point, in Dresselhaus's pattern. Their component along any one axis makes up at most 50% of their squared length, with each direction of k weighted by its splitting squared."]}, "run_times": {"this_property": ["r²SCAN+SOC single point with band energies (8 atoms, 75 k-points, with a search for the band edges): 2.0 min on 16 vCPUs (AMD EPYC)."]}}